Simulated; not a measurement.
{"formula": "Co3O4", "space_group": "Fd-3m", "property": "surface energy and band edges", "of": {"face": "(1 0 0)", "terminations": ["half a plane of Co, with 2 O at 0.11 Å beneath it as cut", "half a plane of Co, with 2 O at 0.11 Å beneath it as cut"]}, "method": {"name": "r²SCAN+U (U = 2.3 eV on Co) on a slab", "program": "dft"}, "notes": ["The cut leaves half of one plane on each side, and a face that ends in a whole plane can have very different values.", "The cut breaks 30.6 Co–O (1.91 to 1.95 Å) bonds per nm², for the two new faces together.", "The slab's two sides end in the same planes, but their atoms may lie differently, so its energy and stress are their means, and any pair of numbers has one for each.", "In the slab, the orbitals that have a U started from the crystal's own filling. The free atoms were slightly shaken. The outer ions' other fillings weren't searched, and one may lie lower.", "The slab is bare and stoichiometric. A learned potential (PET-OMat) chose its cut and starting positions, from which r²SCAN+U relaxed it.", "The remaining notes are on the crystal's structure and ground state.", "In our tests on oxides, the gap in r²SCAN with a U missed measured ones by 0.5 eV on average, and was about as often too wide as too narrow.", "r²SCAN+U can choose the wrong magnetic order, or give one to a crystal that really has none."], "caution": "Some of these results are doubtful; see the notes after them.", "values": {"mean_surface_energy_J_per_m2": null, "ionisation_energy_eV": null, "electron_affinity_eV": null}, "structure": {"origin_choice": 2, "cell": {"a": 8.085}, "sites": [["Co", "8a", 0.125, 0.125, 0.125], ["Co", "16d", 0.5, 0.5, 0.5], ["O", "32e", 0.2639, 0.2639, 0.2639]], "relaxed_in": "r²SCAN+U (U = 2.3 eV on Co)", "starting_structure": "a measured one from the Crystallography Open Database", "slab": {"atoms": 84, "thickness_A": 12.1, "surface_cell": {"a": 5.72, "b": 11.43, "gamma": 90.0}}}, "ground_state": {"method": "r²SCAN+U", "program": "dft", "energy_above_hull_meV_per_atom": 0, "magnetic_order": "antiferromagnetic"}, "notes_on_the_results": {"notes": ["The slab, or the cell that it's set against, may not have kept the crystal's state of spins and orbitals, since the slab has under a quarter of that cell's gap. So its figures are unreliable, and none is given as a value."], "on_the_method": {"known_error": "None applies, since it gives no value."}}, "run_times": {"this_property": ["The learned potential PET-OMat, first guess at the structure, which DFT may not use (28 atoms): 16 s on 4 vCPUs (Intel Xeon).", "The learned potential PET-OMat, screening and relaxations of candidate slabs, 4 runs: from 90 s (at most 96 atoms, 1 face) to 5.6 min (at most 186 atoms, 2 faces) on 16 vCPUs (AMD EPYC), summing to 13 min.", "r²SCAN+U single point, 3 runs (spin-polarised): from 24 s (28 atoms, 80 k-points) to 15 min (140 atoms, 8 k-points, cell with vacuum) on 16 vCPUs (AMD EPYC), summing to 20 min.", "r²SCAN+U single point (28 atoms, 48 k-points, spin-polarised): 53 s on 4 vCPUs (AMD EPYC).", "r²SCAN+U single point (140 atoms, 50 k-points, spin-polarised, cell with vacuum): 64 min on 32 vCPUs (Intel Xeon).", "r²SCAN+U single point, with its SCF unconverged, 2 runs (84 atoms, 16 k-points, spin-polarised, cell with vacuum): 96 min to 2.4 h each on 16 vCPUs (AMD EPYC).", "r²SCAN+U single point, with its SCF unconverged, 2 runs (140 atoms, 12 k-points, spin-polarised, cell with vacuum): 1.7 to 3.5 h each on 32 vCPUs (AMD EPYC).", "r²SCAN+U single point, out of memory (84 atoms, 16 k-points, spin-polarised, cell with vacuum): 10 s on 16 vCPUs (AMD EPYC).", "r²SCAN+U single point, out of memory, 2 runs (140 atoms, spin-polarised, cell with vacuum): 14 s (12 k-points) and 2.0 min (60 k-points) on 32 vCPUs.", "r²SCAN+U single point, 3 runs (spin-polarised): from 35 s (28 atoms, 135 k-points) to 52 min (140 atoms, 16 k-points, cell with vacuum) on 16 vCPUs (AMD EPYC), summing to 61 min.", "r²SCAN+U relaxation in a fixed cell, 2 runs (spin-polarised): 67 s (28 atoms, 48 k-points, 5 steps) and 27 min (84 atoms, 6 k-points, cell with vacuum, 28 steps) on 16 vCPUs (AMD EPYC).", "r²SCAN+U single point with band energies (28 atoms, 32 k-points, bands at 1 k-point, spin-polarised): 22 s on 4 vCPUs (AMD EPYC).", "HSE06 single point with band energies (28 atoms, 32 k-points, bands at 1 k-point, spin-polarised): 76 s on 16 vCPUs (AMD EPYC).", "Together these used 296 vCPU-hours.", "These runs were for 5 cuts of its faces together."]}}